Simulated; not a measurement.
{"formula": "CaYAgTe2Se", "space_group": "Cmcm", "property": "large polarons", "method": {"name": "r²SCAN+rVV10, by Fröhlich's model and Feynman's solution of it, from the band masses, the Born charges and the vibrations at Γ, with the response to a field in r²SCAN", "program": "dft", "known_error": "In our tests on six simple semiconductors and halides, the electrons' coupling lay within 20% of the value that follows from measurements in five (listed by Devreese, arXiv:cond-mat/0004497) and was half of it in CuCl (whose measured phonon we took from memory), and holes, edges of d or f bands and compounds of Pb, Bi or Po weren't tested."}, "notes": ["Spin–orbit coupling is left out. Where an edge is made of the levels of Te or Se, other than s levels, it can change that carrier's mass severalfold, and the other values change with the mass.", "Masses are in electron masses, at the polar phonons' energy from each band edge, and α is the Fröhlich coupling. The model leaves out short-range forces, which can trap a carrier whatever its α.", "Here k is in the reciprocal vectors of the cell that is given.", "The remaining notes are on the crystal's structure and ground state.", "r²SCAN+rVV10 puts Cu's and Ag's filled d levels too high, so such a compound's gap is typically 0.6 to 1.1 eV too narrow, and can close.", "With spin–orbit coupling a gap in r²SCAN+rVV10 is usually too narrow, so it needn't be nearer the real one than the gap without."], "caution": "Some of these results are doubtful; see the notes after them.", "structure": {"cell": {"a": 4.286, "b": 14.223, "c": 10.714}, "sites": [["Ag", "4c", 0, 0.4799, 0.25], ["Ca", "4c", 0, 0.7391, 0.25], ["Y", "4a", 0, 0, 0], ["Te", "8f", 0, 0.3504, 0.0591], ["Se", "4c", 0, 0.0901, 0.25]], "relaxed_in": "r²SCAN+rVV10", "starting_structure": "a calculated one from the Open Quantum Materials Database"}, "values": {"electron_frohlich_coupling": 1.34, "electron_polaron_binding_meV": 32, "electron_polaron_mass_m_e": 0.83, "hole_frohlich_coupling": 1.12, "hole_polaron_binding_meV": 26, "hole_polaron_mass_m_e": 0.58, "mean_longitudinal_polar_phonon_meV": 23}, "ground_state": {"method": "r²SCAN+rVV10", "program": "dft", "energy_above_hull_meV_per_atom": 60, "magnetic_order": "none"}, "notes_on_the_results": {"notes": ["ε∞ is 8.43 and ε₀ is 19.2, and 1/ε∞ − 1/ε₀, as a mean over directions, is 0.0663. The longitudinal polar modes that screen most lie between 18 and 26 meV.", "Electrons, at the zone-boundary point k = (0, 1, 0): the conductivity mass is 0.64, and α uses ⟨√m⟩² = 0.68. Summed over the polar modes, α is 1.34, and with a mean phonon of 23 meV the length √(ħ/2mω) is 15.5 Å. The polaron is bound by 31.6 meV, and its mass is 0.83.", "Holes, at Γ: the conductivity mass is 0.46, and α uses ⟨√m⟩² = 0.49. Summed over the polar modes, α is 1.12, and with a mean phonon of 23 meV the length √(ħ/2mω) is 18.2 Å. The polaron is bound by 26.5 meV, and its mass is 0.58. With the band's anisotropy, the coupling is taken to add to the polaron's mass as α = 1.26 would in a round band.", "With so narrow a calculated gap, ε∞ and a light band's mass can be far off, and the polarons' values with them."]}, "run_times": {"this_property": ["r²SCAN+rVV10 finite-difference Γ-point phonons with their ground state (12 atoms, 80 k-points): 63 s on 16 vCPUs (AMD EPYC).", "r²SCAN DFPT permittivity and Born charges with their ground state (12 atoms, 80 k-points, 605-point k-mesh for the density and further k-points of its own for the field's response): 96 s on 16 vCPUs (AMD EPYC).", "r²SCAN+rVV10 single point with band energies, 2 runs (12 atoms, 48 k-points, bands at 56 k-points): 15 to 17 s each on 16 vCPUs (Intel Xeon).", "Together these used 51 vCPU-minutes."]}}